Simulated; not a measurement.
{"step": "Ti(CH3)2* → Ti(CH2)(CH3)* + H*", "face": "C54-TiSi₂(111)", "about": "Part of a network of reactions for the thermal atomic layer deposition of TiSi2 on itself. The slab was cut from the crystal at rev-vdW-DF2's lattice (a = 4.805, b = 8.267, c = 8.541 Å), and is 6.9 Å thick, with its lowest 42% of atoms held and Si outermost. In rev-vdW-DF2 it had the lowest surface energy of 26 endings of 9 low-index faces that aren't polar, each in its smallest cell, at chemical potentials midway between those of the film's equilibria with its two neighbouring solids. In rev-vdW-DF2's tests of this slab with Cl, CO and an adatom, a finer k-mesh than the energies' moved an energy of adsorption by up to 0.01 eV (1.1%), a wider cell (where the site was the same) by 0.006 eV (0.5%), and more held layers by 0.04 eV (3.5%), where the percentages are of those energies' mean size. The film is taken to be this form of the crystal, though it may grow in another, or be amorphous.", "method": "Plane-wave PAW DFT in our DFT code. rev-vdW-DF2 made the structures and vibrations, from starts that learned potentials proposed, and r²SCAN+rVV10, optB88-vdW and RPBE are single points on those structures. optB88-vdW is close kin to rev-vdW-DF2, so their agreement shows little, and RPBE has no dispersion, so it binds large fragments too weakly. A star marks what is adsorbed. Each fragment is alone in its cell on a clean face, where a film that grows is crowded and rough. Energies are electronic, with no zero-point energy unless they say so. The slab is Ti24Si48, with its lowest 30 atoms held, in a cell of 1.36 nm² by 22.5 Å, with a dipole correction. Its k-mesh is 2×2 shifted for structures and 3×3 for energies, which are extrapolated from a Gaussian smearing of 0.2 eV. Each energy had a search for lower electronic states. rev-vdW-DF2's also tested for a magnet, and the other methods have spin only where it found one. Wavenumbers are with the slab held still, so by the reduced mass the stretch of a bond to one of its atoms is too low, by up to about half where that atom is much the lighter. Reactants and products are each at their lowest found, and apart, from runs that aren't among those timed here. Atoms count as bonded within 1.22 times the sum of their covalent radii plus 0.1 Å, and hollows of different stacking aren't told apart.", "search": "The learned potential PET-MAD began 18 scans and 40 guesses with the bonds half made, and refined the lowest, which it also tried at 24 other places. Another learned potential climbed from 32 copies of the lowest tops. DFT tried 3 of the lowest paths, and a lower one may exist. Moves between sites and conformers are taken to be faster than the step. One calculator jumped between all these structures, which is the likely cause of any warning on its trajectory's energy.", "known_errors": ["Against 15 barriers of small molecules on Ru, Rh, Ir and NiAl, derived from measurements (three are those of functionals that match molecular beams, one of them RPBE), the mean absolute error was 0.41 eV (46% of the mean size) in rev-vdW-DF2, 0.50 (55%) in r²SCAN+rVV10, 0.35 (39%) in optB88-vdW and 0.16 (18%) in RPBE. On average rev-vdW-DF2 put the 7 from the gas 0.56 eV (77%) too low, the 5 splittings on the surface 0.29 eV (31%) too low and the 3 recombinations 0.28 eV (22%) too high. In rev-vdW-DF2, 29 differences between them of over 0.2 eV (0.87 on average) were 58% off, and 86% had the right sign. So rev-vdW-DF2 missed our pass mark (0.2 eV and 25%, with differences under 50% off and 85% right in sign). RPBE met it. Trends between faces are barely tested. No measured case had a halogen, a precursor or a large ligand, or was on Mo or a silicide.", "In all 26 whole reactions that were checked against tabulated enthalpies (of metal halides, carbonyls and RuO₄), all four methods put the way from the gaseous precursor to the film too far uphill, by a mean 1.6 to 1.9 eV a molecule (47% to 57% of the mean size). Their spread doesn't show this error, and how it's shared among the steps is unknown.", "A random 162 steps were searched again on PET-MAD alone, about three times as hard and from another seed. In rev-vdW-DF2 its top was over 0.1 eV lower (about 14% of a typical barrier) in 24, and that much higher in 11. Only 10 of the lower ones were converged saddles that lead to the products, and those were at most 0.5 eV lower.", "As a test of the program alone, VASP made r²SCAN+rVV10 single points on the same structures for 1099 steps of smaller fragments without spin. Its barriers differed from our DFT code's by a mean 0.004 eV (0.6% of their mean size), and by at most 0.03."], "outcome": "The top is a saddle that was converged on DFT's forces, with a negative curvature along its mode. DFT relaxations from its two sides gave the structures before and after it. Those could stop at 0.05 eV/Å, so either may be a shelf and no true minimum.", "top_above_the_reactants_eV": {"rev-vdW-DF2": 0.91, "r²SCAN+rVV10": 1.02, "optB88-vdW": 1.05, "RPBE": 1.29, "range": "0.38 eV, 36% of their mean size (0.14 eV without RPBE)"}, "reaction_energy_eV": {"rev-vdW-DF2": -0.06, "r²SCAN+rVV10": -0.04, "optB88-vdW": 0.05, "RPBE": 0.24, "range": "0.30 eV, of values near zero (0.11 eV without RPBE)", "signs": "differ"}, "rates": {"about": "By transition-state theory, at kT/h over the highest in free energy of the top and the two sides, with no tunnelling, diffusion or count of equivalent paths. Where two fragments meet, a constant is per site, and is to be multiplied by both coverages. The adsorbate's atoms vibrate harmonically on a rigid slab, with imaginary modes and those under 50 cm⁻¹ raised to that, which understates the entropy of what is loosely bound.", "°C": [200, 300, 400], "forward": {"rev-vdW-DF2_zero_point_change_to_the_top_eV": -0.14, "rev-vdW-DF2_prefactor_over_the_top_at_300_°C_per_s": "3.1e+11", "log10_rate_constant_per_s": {"rev-vdW-DF2": [3.3, 4.7, 5.7], "r²SCAN+rVV10": [2.1, 3.7, 4.9], "optB88-vdW": [1.8, 3.5, 4.7], "RPBE": [-0.7, 1.4, 2.9], "range": [4.0, 3.3, 2.8], "range_without_RPBE": [1.5, 1.2, 1.0]}}, "backward": {"rev-vdW-DF2_zero_point_change_to_the_top_eV": -0.02, "rev-vdW-DF2_prefactor_over_the_top_at_300_°C_per_s": "5.8e+12", "log10_rate_constant_per_s": {"rev-vdW-DF2": [2.5, 4.3, 5.6], "r²SCAN+rVV10": [1.6, 3.6, 5.0], "optB88-vdW": [2.3, 4.2, 5.5], "RPBE": [1.7, 3.7, 5.1], "range": [0.9, 0.7, 0.6], "range_without_RPBE": [0.9, 0.7, 0.6]}}}, "in_rev-vdW-DF2": {"apart": {"Ti(CH3)2*": "Ti to 4 Si and 1 Ti; C to 1 Si", "Ti(CH2)(CH3)*": "Ti to 4 Si and 2 Ti; C to 1 Si and 1 Ti; C to 1 Si", "H*": "H to 1 Si and 1 Ti"}, "along_the_path": {"before": {"eV_against_the_top_on_the_structures_mesh": -0.83, "parting_C6–H8_Å": 1.1, "bonded": "Ti to 4 Si and 1 Ti; C to 1 Si (×2)"}, "top": {"eV_against_the_top_on_the_structures_mesh": 0.0, "parting_C6–H8_Å": 1.77, "bonded": "Ti to 4 Si and 2 Ti; C to 1 Si; C to 1 Si and 1 Ti; H to 1 Si and 1 Ti"}, "after": {"eV_against_the_top_on_the_structures_mesh": -0.36, "parting_C6–H8_Å": 3.11, "bonded": "Ti to 4 Si and 1 Ti; C to 1 Si (×2); H to 1 Si and 1 Ti"}}, "at_the_top": {"bonds_to_the_slab_Å": {"Ti1–Ti(s)": [2.56, 3.32], "Ti1–Si(s)": [2.59, 2.6, 2.62, 2.79], "C2–Si(s)": [2.09], "C6–Si(s)": [1.95], "C6–Ti(s)": [2.43], "H8–Si(s)": [1.72], "H8–Ti(s)": [1.9]}, "own_bonds_Å": {"Ti1–C2": 2.28, "C2–H3": 1.12, "C2–H4": 1.11, "C2–H5": 1.1, "Ti1–C6": 2.23, "C6–H7": 1.1, "Ti1–H9": 2.05, "C6–H9": 1.12}, "bader_charge_e": -0.85, "bader_charges_e": {"Ti1": 1.13, "C2": -0.68, "H3": -0.02, "H4": 0.01, "H5": 0.07, "C6": -1.02, "H7": 0.05, "H8": -0.36, "H9": -0.03}, "work_function_eV": {"clean": 4.68, "with_it": 4.06}, "d_band_centre_of_the_bonded_atoms_when_clean_eV": 1.08, "largest_move_of_a_slab_atom_Å": 0.43, "wavenumbers_cm-1": "687i 120 151 168 202 223 270 287 315 408 467 521 603 676 692 863 902 1173 1267 1349 1354 1411 2687 2763 2916 2986 3026", "structure_Å": "Ti1 0.00 0.00 0.72; C2 1.47 1.36 1.81; H3 0.44 1.52 2.23; H4 1.95 0.47 2.26; H5 2.02 2.24 2.16; C6 -1.71 -1.38 1.10; H7 -1.97 -2.27 1.69; H8 -3.44 -1.31 0.76; H9 -1.64 -0.53 1.84; Ti(s) 0.12 0.13 -1.84; Ti(s) -2.85 -0.58 -0.89; Si(s) 1.80 1.62 -0.23; Si(s) -0.91 -2.12 -0.52; Si(s) -1.78 1.75 0.02; Si(s) 1.45 -2.29 0.03; Si(s) -4.61 -2.29 -0.05"}}, "run_times": ["a search for a fragment's poses with the learned potential PET-MAD (81 atoms): 482 s on 16 vCPUs (AMD EPYC).", "a search for a step's saddles with the learned potential PET-MAD (81 atoms): 1,292 s on 16 vCPUs (AMD EPYC).", "rev-vdW-DF2 search for a saddle and its ends in our DFT code, with the learned potential PET-MAD choosing the steps (81 atoms): 604 s on 16 vCPUs (AMD EPYC).", "rev-vdW-DF2 relaxation of a slab in our DFT code (72 atoms): 25 s on 16 vCPUs (AMD EPYC).", "rev-vdW-DF2 single point on a slab in our DFT code, with a search for lower electronic states, 3 runs (72 to 81 atoms): 15 to 230 s each on 16 vCPUs (AMD EPYC).", "r²SCAN+rVV10 single point on a slab in our DFT code, with a search for lower electronic states, 2 runs (72 to 81 atoms): 68 to 147 s each on 16 vCPUs (AMD EPYC, Intel Xeon).", "optB88-vdW single point on a slab in our DFT code, with a search for lower electronic states, 2 runs (72 to 81 atoms): 23 to 37 s each on 16 vCPUs (AMD EPYC).", "RPBE single point on a slab in our DFT code, with a search for lower electronic states, 2 runs (72 to 81 atoms): 31 to 38 s each on 16 vCPUs (AMD EPYC).", "searches for saddles and their ends with a learned potential, and not DFT (81 atoms): 7 s on one shared H100.", "rev-vdW-DF2 force constants of an adsorbate by finite differences in our DFT code, 2 runs (81 atoms): 248 to 937 s each on 16 vCPUs (AMD EPYC, Intel Xeon)."]}